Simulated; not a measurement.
{"series": "RhCl(CO)2*, on the clean faces of conductors", "what_changes": "the face", "about": "These values are gathered from the members' own records, and the series may have further members that aren't given here. A pair of members is compared in the methods that have both. The methods disagree on it if two put it in opposite orders, each by more than any stated margin, and it's otherwise too close to tell if one is within that margin. Signs are counted likewise. A percentage is null where the mean size is within the margin. Agreement between methods doesn't show that they're right.", "quantities": [{"quantity": "the energy of RhCl(CO)2(g) → RhCl(CO)2*, in eV", "methods_and_checks": ["Plane-wave PAW DFT. rev-vdW-DF2 made the structures and vibrations, from starts that learned potentials proposed, and r²SCAN+rVV10, optB88-vdW and RPBE are single points on those structures. optB88-vdW is close kin to rev-vdW-DF2, so their agreement shows little, and RPBE has no dispersion, so it binds large fragments too weakly. A star marks what is adsorbed. Each fragment is alone in its cell on a clean face, where a film that grows is crowded and rough. Energies are electronic, with no zero-point energy unless they say so. Against 9 binding energies of H, O and small molecules on Ru, Rh and Ir, derived from measurements, the mean absolute error was 0.33 eV (29% of the mean size) in rev-vdW-DF2, 0.49 (43%) in r²SCAN+rVV10, 0.33 (29%) in optB88-vdW and 0.29 (25%) in RPBE. In rev-vdW-DF2, all of them were too strong. RPBE's error is mostly that of NH₃ and two alkanes, which it binds too weakly or not at all. In rev-vdW-DF2, 7 differences between them of over 0.2 eV (0.61 on average) were 25% off, and 100% had the right sign. So rev-vdW-DF2 missed our pass mark (0.2 eV and 25%, with differences under 50% off and 85% right in sign). Trends between faces are barely tested. No measured case had a halogen, a precursor or a large ligand, or was on Mo or a compound. In all 26 whole reactions that were checked against tabulated enthalpies (of metal halides, carbonyls and RuO₄), all four methods put the way from the gaseous precursor to the film too far uphill, by a mean 1.6 to 1.9 eV a molecule (47% to 57% of the mean size). Their spread doesn't show this error, and how it's shared among the steps is unknown."], "members": [{"member": "MnP-type RhSi(011)", "rev-vdW-DF2": -3.52, "r²SCAN+rVV10": -3.83, "optB88-vdW": -3.46, "RPBE": -2.0}, {"member": "Rh(100)", "note": "In DFT 2 of its 6 starts didn't stay whole, and the lowest of those became Rh(CO)2* + Cl*, so this minimum may be a high and short-lived one, whose energy is no guide to how strongly the face binds it.", "rev-vdW-DF2": -4.02, "r²SCAN+rVV10": -4.56, "optB88-vdW": -3.98, "RPBE": -2.44}, {"member": "Rh(111)", "rev-vdW-DF2": -3.58, "r²SCAN+rVV10": -4.14, "optB88-vdW": -3.53, "RPBE": -1.92}, {"member": "Rh(211)", "note": "In DFT 2 of its 5 starts didn't stay whole, and the lowest of those became Rh(CO)2* + Cl*, so this minimum may be a high and short-lived one, whose energy is no guide to how strongly the face binds it.", "rev-vdW-DF2": -4.38, "r²SCAN+rVV10": -4.92, "optB88-vdW": -4.29, "RPBE": -2.63}, {"member": "RhAl(110)", "note": "In DFT 2 of its 5 starts didn't stay whole, and the lowest of those became Rh(CO)2* + Cl*, so this minimum may be a high and short-lived one, whose energy is no guide to how strongly the face binds it.", "rev-vdW-DF2": -3.34, "r²SCAN+rVV10": -3.7, "optB88-vdW": -3.29, "RPBE": -1.86}], "agreement": {"margin": 0.05, "all methods but RPBE": {"on_each_member's_sign": {"agree": 5, "disagree": 0}, "on_each_pair's_order": {"agree": 10, "disagree": 0}}, "all methods": {"on_each_member's_sign": {"agree": 5, "disagree": 0}, "on_each_pair's_order": {"agree": 9, "disagree": 1}}, "r²SCAN+rVV10 against rev-vdW-DF2": {"on_each_member's_sign": {"agree": 5, "disagree": 0}, "on_each_pair's_order": {"agree": 10, "disagree": 0}, "mean_difference": -0.462, "mean_absolute_difference_as_percent_of_the_mean_size": 12.3, "mean_absolute_difference_in_changes_between_members_as_percent_of_their_mean_size": 26.4}, "optB88-vdW against rev-vdW-DF2": {"on_each_member's_sign": {"agree": 5, "disagree": 0}, "on_each_pair's_order": {"agree": 10, "disagree": 0}, "mean_difference": 0.058, "mean_absolute_difference_as_percent_of_the_mean_size": 1.5, "mean_absolute_difference_in_changes_between_members_as_percent_of_their_mean_size": 4.3}, "RPBE against rev-vdW-DF2": {"on_each_member's_sign": {"agree": 5, "disagree": 0}, "on_each_pair's_order": {"agree": 9, "disagree": 1}, "mean_difference": 1.6, "mean_absolute_difference_as_percent_of_the_mean_size": 42.4, "mean_absolute_difference_in_changes_between_members_as_percent_of_their_mean_size": 26.4}}}]}